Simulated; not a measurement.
{"formula": "Y2CoPt3Si4", "space_group": "P-4m2", "property": "orbital make-up of the electronic states", "method": {"name": "r²SCAN, with Löwdin's projections of the states", "program": "our DFT code", "known_error": "In our tests on 61 crystals, our DFT code and VASP agreed within 0.05 eV on a centre and 1 point on a share nine times in ten, but another choice of orbitals often changes a share by 10 to 60% of itself, and typically moves a centre by 0.1 eV, or by 0.3 for an early metal's d and 0.7 for a metal's p."}, "notes": ["Our DFT code projects the states on free atoms' orbitals, made orthogonal by Löwdin's method, and our own script averages over energy, so counts and shares are approximate.", "A shell's centre is the mean energy of the middle 80% of its filled states, over all its element's atoms, and its marks are the means around their 10% and 90% points. Its count includes its share of the bonds, so a formally empty shell has one too.", "Energies are from the Fermi level, and states are counted down to −12 eV, or −17 for Y 4d and Si 3p. A shell may have gaps between its marks, so its centre is a mean and needn't be a level. Weight in a distant band can pull a mark far out, and the centre too.", "Densities of states are of both spins, and are converged to about 5%, except beside narrow peaks and in dips. Those at the Fermi level are averaged over about 0.1 eV, so beside a steep edge they take in its tail.", "The rest of the states lies in shells that aren't named, such as most elements' outer s, or in no orbital, as between the atoms. Most metals' empty p shells aren't projected on, so their neighbours' counts and shares take in part of that weight.", "The d shell of Y is wide enough to take in part of the neighbours' states, so its weight in the filled states and at the Fermi level can be too high.", "These states are calculated without spin–orbit coupling, which would split Pt 5d.", "The remaining notes are on the crystal's structure and ground state.", "r²SCAN can give a metal moments that are too large, or that the real one lacks, and can choose the wrong order."], "values": {"filled_shells": {"Y 4d": {"electrons_per_atom": 2.2, "centre_eV": -2.91, "lower_mark_eV": -8.2, "upper_mark_eV": -0.4}, "Co 3d": {"electrons_per_atom": 7.9, "centre_eV": -2.04, "lower_mark_eV": -3.8, "upper_mark_eV": -0.8}, "Pt 5d": {"electrons_per_atom": 8.9, "centre_eV": -4.79, "lower_mark_eV": -6.8, "upper_mark_eV": -2.4}, "Si 3p": {"electrons_per_atom": 2.9, "centre_eV": -4.2, "lower_mark_eV": -7.6, "upper_mark_eV": -0.9}}, "states_at_the_fermi_level_per_eV_per_atom": 0.38, "mean_states_per_eV_per_atom_in_ranges_from_the_fermi_level": {"−1.5 to 0 eV": 0.56, "−0.3 to 0 eV": 0.32, "0 to 0.3 eV": 0.4, "0 to 1.5 eV": 0.35}, "shares_at_the_fermi_level_percent": {"Y 4d": 31, "Si 3p": 28, "Co 3d": 15, "Pt 5d": 13, "the rest": 12}, "states_at_the_fermi_level_per_eV_per_atom_of_its_element": {"Y 4d": 0.6, "Co 3d": 0.59, "Pt 5d": 0.17, "Si 3p": 0.27}}, "structure": {"cell": {"a": 4.1, "c": 9.901}, "sites": [["Y", "2g", 0, 0.5, 0.2455], ["Co", "1a", 0, 0, 0], ["Pt", "1b", 0.5, 0.5, 0], ["Pt", "2g", 0, 0.5, 0.6288], ["Si", "1c", 0.5, 0.5, 0.5], ["Si", "1d", 0, 0, 0.5], ["Si", "2g", 0, 0.5, 0.8731]], "relaxed_in": "r²SCAN", "starting_structure": "a calculated one from the Alexandria database"}, "ground_state": {"method": "r²SCAN", "program": "our DFT code", "energy_above_hull_meV_per_atom": 0, "magnetic_order": "antiferromagnetic"}, "notes_on_the_results": {"notes": ["Within 1.5 eV of the Fermi level the density of states, per eV and atom and averaged over about 0.1 eV, is highest (0.89) at the lower end of that range. Within 1.5 eV of the Fermi level it is lowest (0.23) at +0.65 eV."]}, "run_times": {"this_property": ["Our DFT code, r²SCAN single point with density of states (20 atoms, 144 k-points, 1,008-point k-mesh for the density of states, spin-polarised): 3.0 min on 16 vCPUs (AMD EPYC)."]}}